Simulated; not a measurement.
{"formula": "Rb4Ac3PuTe8", "space_group": "R-3m", "property": "orbital make-up of the electronic states", "method": {"name": "r²SCAN+rVV10, with Löwdin's projections of the states", "program": "our DFT code", "known_error": "In our tests on 61 crystals, our DFT code and VASP agreed within 0.05 eV on a centre and 1 point on a share nine times in ten, but another choice of orbitals often changes a share by 10 to 60% of itself, and typically moves a centre by 0.1 eV, or by 0.3 for an early metal's d and 0.7 for a metal's p."}, "notes": ["Our DFT code projects the states on free atoms' orbitals, made orthogonal by Löwdin's method, and our own script averages over energy, so counts and shares are approximate.", "A shell's centre is the mean energy of the middle 80% of its filled states, over all its element's atoms, and its marks are the means around their 10% and 90% points. Its count includes its share of the bonds, so a formally empty shell has one too.", "Energies are from the valence-band top, and states are counted down to −12 eV, or −17 for Rb 4p, Ac 6d, Pu 6d, Te 5s and Te 5p. A shell may have gaps between its marks, so its centre is a mean and needn't be a level. Weight in a distant band can pull a mark far out, and the centre too.", "In reality the 5f states of Pu are much changed by spin–orbit coupling and by correlation, which are left out, so their figures are only a rough guide.", "The shares of the highest filled and the lowest empty state are means over any states that are degenerate with them. Those within 0.3 eV can differ, since a flatter band nearby can outweigh that state.", "The rest of the states lies in shells that aren't named, such as most elements' outer s, or in no orbital, as between the atoms. Most metals' empty p shells aren't projected on, so their neighbours' counts and shares take in part of that weight.", "The d shells of Ac and Pu are wide enough to take in part of the neighbours' states, so their weight in the filled states can be too high.", "The f shell of Ac is empty in the free atom, so its count is mixed in from other states, and its weight in the filled states depends much on the projection.", "These states are calculated without spin–orbit coupling, which would split Rb 4p and Te 5p.", "The remaining notes are on the crystal's structure and ground state.", "A partly filled 5f shell has several states in r²SCAN, and a calculation can end in one that is up to 0.1 eV per atom above the lowest, with another gap and another ranking of the magnetic orders.", "With moments on an open 5f shell, the gap in r²SCAN+rVV10 was typically one to two thirds of HSE06's in our tests, both without spin–orbit coupling, which may narrow them.", "r²SCAN+rVV10 can choose the wrong magnetic order, or give one to a crystal that really has none."], "caution": "The crystal's structure or ground state is in some doubt; see the notes after the results.", "values": {"filled_shells": {"Rb 4p": {"electrons_per_atom": 6.0, "centre_eV": -10.99, "lower_mark_eV": -11.2, "upper_mark_eV": -10.6}, "Ac 6d": {"electrons_per_atom": 1.8, "centre_eV": null, "lower_mark_eV": null, "upper_mark_eV": -1.1}, "Ac 5f": {"electrons_per_atom": 0.4, "centre_eV": -2.21, "lower_mark_eV": -9.7, "upper_mark_eV": -0.6}, "Pu 6d": {"electrons_per_atom": 2.0, "centre_eV": null, "lower_mark_eV": null, "upper_mark_eV": -1.3}, "Pu 5f": {"electrons_per_atom": 5.3, "centre_eV": -0.62, "lower_mark_eV": -1.5, "upper_mark_eV": -0.1}, "Te 5s": {"electrons_per_atom": 1.7, "centre_eV": -9.81, "lower_mark_eV": -10.5, "upper_mark_eV": -9.6}, "Te 5p": {"electrons_per_atom": 4.7, "centre_eV": -1.46, "lower_mark_eV": -2.4, "upper_mark_eV": -0.7}}, "shares_within_0.3_eV_of_the_valence_band_top_percent": {"Pu 5f": 80, "Te 5p": 17, "Ac 6d": 1, "Ac 5f": 1, "the rest": 1}, "shares_within_0.3_eV_of_the_conduction_band_bottom_percent": {"Pu 5f": 87, "Te 5p": 8, "Ac 6d": 2, "Ac 5f": 1, "the rest": 1}, "shares_of_the_highest_filled_state_percent": {"Te 5p": 58, "Pu 5f": 35, "Ac 5f": 5, "the rest": 1}, "shares_of_the_lowest_empty_state_percent": {"Pu 5f": 91, "Te 5p": 4, "Ac 6d": 4, "the rest": 1}, "other_spins_edge_below_the_valence_band_top_eV": 0.39, "other_spins_edge_above_the_conduction_band_bottom_eV": 0.91, "top_and_bottom_have_opposite_spins": false}, "structure": {"cell": {"a": 9.585, "c": 25.278}, "sites": [["Rb", "3a", 0, 0, 0], ["Rb", "9e", 0.5, 0, 0], ["Ac", "9d", 0.5, 0, 0.5], ["Pu", "3b", 0, 0, 0.5], ["Te", "6c", 0, 0, 0.2397], ["Te", "18h", 0.1608, 0.8392, 0.5705]], "relaxed_in": "r²SCAN+rVV10", "starting_structure": "a calculated one from the Alexandria database"}, "ground_state": {"method": "r²SCAN+rVV10", "program": "our DFT code", "energy_above_hull_meV_per_atom": 6, "magnetic_order": "ferromagnetic", "kind_of_order_is_decided_in_this_method": false}, "notes_on_the_results": {"notes": ["Part of Ac 6d lies far down, among the s bands, which pull its lower mark down to −9.9 eV, and can pull its centre too, which comes out at −2.63 eV, so neither is given as a value.", "Part of Pu 6d lies far down, among the s bands, which pull its lower mark down to −9.9 eV, and can pull its centre too, which comes out at −2.97 eV, so neither is given as a value.", "The highest energy at which Rb 4p holds most of the states is −10.83 eV, and the next band begins 0.40 eV above that.", "The remaining notes are on the crystal's structure and ground state.", "The ground state's moments on plutonium are the spins alone, without the orbital moments that spin–orbit coupling brings. The real moments on plutonium, and their order, may be quite different, or they may vanish."]}, "run_times": {"this_property": ["Our DFT code, r²SCAN+rVV10 single point with density of states (16 atoms, 4×4×4 k-mesh, 7×7×7 k-mesh for the density of states, spin-polarised): 6.0 min on 16 vCPUs (Intel Xeon)."]}}